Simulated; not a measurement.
{"formula": "NbPd4Zn5", "space_group": "P4/mmm", "property": "relaxed structure and formation energy", "method": {"name": "r²SCAN", "program": "dft", "known_error": "On alloys and other crystals with few anions or none in our tests, it missed measured formation enthalpies by 0.05 eV per atom and volumes by 1.5% on average. Its competing phases and elements may have used any of our builds. Put on one zero, their energies agreed within 0.13 meV per atom in nine of ten, but about one magnetic run in fifty ended in another state."}, "notes": ["A learned potential took the relaxation's first steps, and DFT finished it. No distortion of lower symmetry was looked for, except any that an order of spins or orbitals brings, so the crystal may be unstable against one.", "The hull is built from a list of measured and predicted phases of these elements, in the same method. Most of those were relaxed by a learned potential and then loosely by DFT, which in a few left the potential's cell as it was.", "In our tests the cohesive energies of 22 transition metals missed by 0.4 eV per atom on average, and a compound carries its elements' errors in proportion.", "The states at the Fermi level are averaged over about 0.1 eV.", "A label such as Pd1 counts that element's sites, in the structure's order.", "The formation energy is relative to bcc Nb, fcc Pd (ferromagnetic in r²SCAN, unlike the real metal; the moments lower that metal by about 10 meV per Pd atom) and hcp Zn.", "Our list of phases has no other structure of this formula, so none was compared."], "structure": {"cell": {"a": 2.888, "c": 17.178}, "sites": [["Nb", "1a", 0, 0, 0], ["Pd", "2g", 0, 0, 0.2101], ["Pd", "2g", 0, 0, 0.4032], ["Zn", "1d", 0.5, 0.5, 0.5], ["Zn", "2h", 0.5, 0.5, 0.1131], ["Zn", "2h", 0.5, 0.5, 0.3058]], "relaxed_in": "r²SCAN", "before_relaxation": {"source": "a calculated one from the Alexandria database", "space_group": "P4/mmm", "cell": {"a": 2.98, "c": 16.661}, "sites": [["Nb", "1a", 0, 0, 0], ["Pd", "2g", 0, 0, 0.2096], ["Pd", "2g", 0, 0, 0.4023], ["Zn", "1d", 0.5, 0.5, 0.5], ["Zn", "2h", 0.5, 0.5, 0.1127], ["Zn", "2h", 0.5, 0.5, 0.3051]]}}, "values": {"formation_energy_eV_per_atom": -0.48, "energy_above_hull_meV_per_atom": 34, "cohesive_energy_eV_per_atom": 3.5, "band_gap_eV": 0.0, "states_at_fermi_level_per_eV_per_atom": 0.3, "unenhanced_sommerfeld_coefficient_mJ_per_K2_per_mol_of_atoms": 0.71, "density_g_per_cm3": 9.8, "volume_Å3_per_atom": 14.33, "magnetic_order": "none", "dimensions_of_bonding": 3, "is_polar": false, "nearest_neighbours_Å": {"Pd–Zn": 2.62, "Nb–Zn": 2.82}, "neighbours": {"Nb": "8 Zn at 2.82 Å and 4 Nb at 2.89 Å [cuboctahedron]", "Pd1": "8 Zn (4 at 2.62 and 4 at 2.64 Å) and 4 Pd at 2.89 Å", "Pd2": "8 Zn (4 at 2.63 and 4 at 2.64 Å) and 4 Pd at 2.89 Å", "Zn1": "8 Pd at 2.63 Å and 4 Zn at 2.89 Å [cuboctahedron]", "Zn2": "4 Pd at 2.64 Å, 4 Nb at 2.82 Å and 4 Zn at 2.89 Å", "Zn3": "8 Pd (4 at 2.62 and 4 at 2.64 Å) and 4 Zn at 2.89 Å"}, "shortest_distances_of_other_pairs_Å": {"Nb–Pd": 3.61}, "lowest_mixture_of_other_formulas": [{"formula": "PdZn", "space_group": "P4/mmm", "share_of_atoms": 0.798, "formation_energy_eV_per_atom": -0.596, "structure_is_from": "the Materials Project"}, {"formula": "Nb6Zn7", "space_group": "R-3m", "share_of_atoms": 0.187, "formation_energy_eV_per_atom": -0.204, "structure_is_from": "the Materials Project"}, {"formula": "Nb15Pd", "space_group": "Pm-3m", "share_of_atoms": 0.014, "formation_energy_eV_per_atom": -0.062, "structure_is_from": "our own calculations"}], "energy_above_that_mixture_meV_per_atom": 34}, "notes_on_the_results": {"notes": ["No lower state came from starting with parallel or opposed spins."]}, "run_times": {"relaxation_and_ground_state": ["The learned potential PET-MAD, first guess at the structure, which DFT may not use (10 atoms): 15 s on 4 vCPUs (AMD EPYC).", "r²SCAN single point, 8 runs: from 10 s (10 atoms, 288 k-points, light settings) to 29 s (20 atoms, 121 k-points, spin-polarised, light settings) on 4 vCPUs (AMD EPYC), summing to 2.2 min.", "r²SCAN single point, 3 runs (20 atoms, 144 k-points, spin-polarised, light settings): 12 to 20 s each on 16 vCPUs (AMD EPYC), summing to 49 s.", "r²SCAN relaxation (10 atoms, 324 k-points, 7 steps): 11 s on 16 vCPUs (AMD EPYC).", "r²SCAN single point with band energies (10 atoms, 392 k-points, bands at 175 k-points): 11 s on 16 vCPUs (AMD EPYC).", "Together these used 29 vCPU-minutes."]}}